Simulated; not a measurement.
{"formula": "LaCuSi2", "space_group": "Cmcm", "property": "electric field gradients and quadrupole couplings", "method": {"name": "r²SCAN", "program": "dft", "known_error": "In our tests on 74 crystals, 83 quadrupole couplings of various elements lay typically 10% from the measured ones, and within 25% four times in five, though small ones can be far off."}, "notes": ["The gradients are for atoms at rest. Vzz is the tensor's principal value of largest size. A coupling is the size of eQVzz/h, for the isotope's tabulated quadrupole moment Q (Stone, IAEA, INDC(NDS)-0833, 2021). A site's number counts its element's sites in the structure's order."], "caution": "Some of these results are doubtful; see the notes after them.", "structure": {"cell": {"a": 4.303, "b": 17.025, "c": 4.093}, "sites": [["La", "4c", 0, 0.105, 0.25], ["Cu", "4c", 0, 0.322, 0.25], ["Si", "4c", 0, 0.4624, 0.25], ["Si", "4c", 0, 0.7517, 0.25]], "relaxed_in": "r²SCAN", "starting_structure": "a calculated one from the Open Quantum Materials Database"}, "values": {"sites": {"La": {"Vzz_1e21_V_per_m2": -3.9, "asymmetry": 0.5, "isotope": "139La", "quadrupole_coupling_size_MHz": 19.4, "highest_NQR_line_MHz": 4.05}, "Cu": {"Vzz_1e21_V_per_m2": 0.37, "asymmetry": 0.62, "Vzz_axis": "along a", "isotope": "63Cu", "quadrupole_coupling_size_MHz": 1.96, "highest_NQR_line_MHz": 1.04}, "Si1": {"Vzz_1e21_V_per_m2": 2.87, "asymmetry": 0.37}, "Si2": {"Vzz_1e21_V_per_m2": -5.37, "asymmetry": 0.44}}}, "ground_state": {"method": "r²SCAN", "program": "dft", "energy_above_hull_meV_per_atom": 15, "magnetic_order": "none"}, "notes_on_the_results": {"notes": ["At Cu, a coarser mesh of k-points changes the gradient by 10%.", "By Löwdin's projections, Cu's d orbitals hold 9.66 electrons, and dxy + dx²−y² − (dxz + dyz)/2 − dz² is 0.00, with z along the axis of Vzz. These counts move charge from anions to cations, so they compare only between sites with like neighbours, and to about 0.03 electron. A positive imbalance makes Vzz more positive, but uneven p orbitals, which aren't counted, often outweigh it.", "At La, Si1 and Si2, a coarser mesh of k-points may change the gradient by up to a quarter, or by 0.04 × 10²¹ V/m² where it is small.", "The remaining notes are on the crystal's structure and ground state.", "Another structure of this formula, one built by analogy with a form of EuCuSi₂, in space group Cmcm too but with its atoms arranged differently, lies 11 meV per atom below the crystal."]}, "run_times": {"this_property": ["r²SCAN single point with electric field gradients, 2 runs (8 atoms): 9 s (1,200 k-points) and 17 s (2,720 k-points) on 16 vCPUs (AMD EPYC).", "r²SCAN single point (8 atoms, 576 k-points): 23 s on 4 vCPUs (AMD EPYC).", "Together these used 8.5 vCPU-minutes."]}}